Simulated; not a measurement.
{"formula": "KLiPaS3", "space_group": "Cmcm", "property": "band gap", "method": {"name": "HSE06, without phonons or spin–orbit coupling", "program": "dft", "known_error": "We have no test on such magnets, and in our tests on four magnetic dioxides of actinides HSE06 missed the measured gap by 0.3 eV on average."}, "notes": ["Whether the gap is direct is judged in the zone of the magnetic cell, which is twice as large as the crystal's primitive cell and folds its bands.", "Spin–orbit coupling, which is left out, splits a partly filled f shell, and may change this gap markedly.", "The remaining notes are on the crystal's structure and ground state.", "Few compounds of Pa have been made, so a missing competing phase is likelier than usual.", "A partly filled 5f shell has several states in r²SCAN, and a calculation can end in one that is up to 0.1 eV per atom above the lowest, with another gap and another ranking of the magnetic orders.", "r²SCAN puts the filled 5f levels of protactinium too high and the empty ones too low, so the real gap may be much wider than r²SCAN's.", "r²SCAN can choose the wrong magnetic order, or give one to a crystal that really has none."], "caution": "The crystal's structure or ground state is in some doubt; see the notes after the results.", "structure": {"cell": {"a": 4.131, "b": 13.732, "c": 10.638}, "sites": [["K", "4c", 0, 0.2599, 0.25], ["Li", "4c", 0, 0.5358, 0.25], ["Pa", "4a", 0, 0, 0], ["S", "4c", 0, 0.9429, 0.25], ["S", "8f", 0, 0.3759, 0.5571]], "relaxed_in": "r²SCAN", "starting_structure": "a calculated one from the Open Quantum Materials Database"}, "values": {"band_gap_eV": 2.39, "gap_type": "indirect, but nearly direct", "least_direct_gap_eV": 2.41, "band_gap_with_spin_orbit_eV": null}, "ground_state": {"method": "r²SCAN", "program": "dft", "energy_above_hull_meV_per_atom": 0, "band_gap_eV": 0.83, "band_gap_with_spin_orbit_eV": 0.68, "magnetic_order": "antiferromagnetic"}, "notes_on_the_results": {"notes": ["HSE06 with spin–orbit coupling isn't set up here for magnets. The change that the coupling makes in r²SCAN would leave a gap of 2.24 eV, but what it does to this partly filled shell there needn't hold in HSE06.", "The remaining notes are on the crystal's structure and ground state.", "The ground state's moments on protactinium are the spins alone, without the orbital moments that spin–orbit coupling brings. The real moments on protactinium, and their order, may be quite different, or they may vanish."]}, "run_times": {"this_property": ["HSE06 single point with band energies, 2 runs (24 atoms, 12 k-points, bands at 8 k-points, spin-polarised): 7.9 to 12 min each on 32 vCPUs (Intel Xeon).", "PBEsol+U single point, with its SCF unconverged (24 atoms, 4 k-points, spin-polarised): 72 s on 4 vCPUs (Intel Xeon).", "PBEsol+U single point, 2 runs (24 atoms, 4 k-points, spin-polarised): 19 s to 1.8 min each on 4 vCPUs (Intel Xeon).", "PBEsol+U search for the lowest filling of the orbitals (24 atoms, 4 k-points, spin-polarised, light settings): 5.1 min on 4 vCPUs (Intel Xeon).", "Together these used 11 vCPU-hours."]}}